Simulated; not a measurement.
{"formula": "Sc3Au5", "space_group": "P4/mmm", "property": "optical response and colour of a metal", "method": {"name": "r²SCAN", "program": "dft", "known_error": "In our tests on 21 metals, its reflectance near 633 nm missed the measured one by 4 percentage points in the median, but by 19 to 28 in copper, TiN and AuAl₂, and in an earlier test by 38 in VN."}, "notes": ["The spectrum is that of independent particles, without local fields or spin–orbit coupling. The free electrons' damping isn't calculated, but taken as 0.1 eV. The transitions between bands are smeared by 0.1 eV, and their lifetimes, which would smooth peaks and dips, are left out.", "A reflectance is a flat surface's at normal incidence, and the colour is that of its mirror reflection in daylight. They and ε are means over polarisations. The film is free-standing and has that mean ε, and the sunlight is AM1.5G. The sphere is far smaller than the wavelength, and a value for a range is a mean over photon energy.", "r²SCAN puts the filled d bands of Au too high, so any transitions from them begin too low, in a true metal by some tenths of an eV.", "The lowest plasmon is taken as the first energy at which ε₁ rises through zero with an ε₂ under 2, or under 5 if that zero is sharp. The strongest peak of energy loss can lie far higher. Over 8 eV ε₁ often grazes zero, so the plasmon can be many eV wide, and another zero could have counted. Its energy hasn't been tested against measurement."], "values": {"unscreened_plasma_energy_of_free_electrons_eV": 4.22, "least_unscreened_plasma_energy_over_polarisations_eV": 3.83, "polarisation_of_plasmon_and_onset": "across c", "lowest_plasmon_eV": 11.58, "interband_onset_eV": null, "reflectance_percent": {"450 nm": 44, "550 nm": 48, "633 nm": 43, "650 nm": 43}, "permittivity_at_633_nm": {"ε1": 7.4, "ε2": 15}, "interband_ε2": {"0.5 eV": 38, "0.75 eV": 29, "1 eV": 12, "1.25 eV": 11, "1.5 eV": 13, "2 eV": 15, "3 eV": 11, "5 eV": 11}, "colour_CIELAB": {"L*": 74, "a*": -4, "b*": 2, "C*": 5}, "sunlight_absorbed_by_an_opaque_piece_percent": 50, "daylight_through_a_10_nm_film_percent": 26, "width_of_hyperbolic_range_eV": 0.0, "absorption_of_a_small_sphere_in_water_um2_per_um3": {"400 to 700 nm": 15, "700 to 1350 nm": 8.3}, "mean_interband_ε2_from_800_to_2500_nm": 19}, "structure": {"cell": {"a": 3.523, "c": 11.988}, "sites": [["Sc", "1a", 0, 0, 0], ["Sc", "2h", 0.5, 0.5, 0.3631], ["Au", "1b", 0, 0, 0.5], ["Au", "2g", 0, 0, 0.2493], ["Au", "2h", 0.5, 0.5, 0.1198]], "relaxed_in": "r²SCAN", "starting_structure": "a calculated one, made by putting other elements into a structure from the Materials Project or the Crystallography Open Database and relaxing it with the learned potential PET-OMat"}, "ground_state": {"method": "r²SCAN", "program": "dft", "energy_above_hull_meV_per_atom": 9, "magnetic_order": "none"}, "notes_on_the_results": {"notes": ["The free electrons' plasma energy is 4.22 eV (4.4 across c and 3.8 along c). The plasmon is given for light polarised across c, where the crystal conducts best. That polarisation's ε₁ first rises through zero at 1.20 eV, but with an ε₂ of 12 that is too damped to count as a plasmon. The lowest zero that is sharp, or has little loss, is the plasmon at 11.58 eV.", "Up to 8 eV, the mean ε₂ of the transitions between bands has local peaks of 17 at 2.3 eV and 13 at 5.8 eV. For light polarised across c, the ε₂ of the transitions between bands is already over 1 at 0.3 eV, the lowest energy that is looked at, so no onset is given. A clear window, in which it stays under 1 just above the plasmon, is looked for only where the plasmon lies under 5 eV.", "At 633 nm, depending on the polarisation, it reflects 42% across c and 46% along c, a contrast of 4 points.", "Between 0.5 and 5 eV, a small sphere of it in water absorbs with its most prominent peak at 1.18 eV, where its cross-section for each volume is 11 μm² per μm³ and ε is −3.0 + 10i for the polarisation that absorbs most. By 5 eV that cross-section has risen further, to 37. The sphere's plasmon needs ε₁ near −3.5 and a small ε₂.", "From 2.88 eV to 3.14 eV, ε₁ is negative for one polarisation and positive for another, and that is the widest of several such stretches. But to count as hyperbolic it has to be larger in size than ε₂ in both, and no such range is 0.05 eV wide. Within that stretch it comes nearest at 3.00 eV, where ε is 1.8 + 11i across c and −0.97 + 10i along c."]}, "run_times": {"this_property": ["r²SCAN single point with independent-particle optics (8 atoms, 392 k-points, 125 bands, k·p interpolation between the k-points): 62 s on 4 vCPUs (AMD EPYC)."]}}